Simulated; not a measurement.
{"formula": "Pa2IBr8", "space_group": "C2/m", "property": "band gap", "method": {"name": "HSE06, without phonons or spin–orbit coupling", "program": "dft", "known_error": "We have no test on such magnets, and in our tests on four magnetic dioxides of actinides HSE06 missed the measured gap by 0.3 eV on average."}, "notes": ["Spin–orbit coupling, which is left out, splits a partly filled f shell, and may change this gap markedly.", "Coordinates of k are in the reciprocal axes of the conventional cell.", "The remaining notes are on the crystal's structure and ground state.", "Few compounds of Pa have been made, so a missing competing phase is likelier than usual.", "A partly filled 5f shell has several states in r²SCAN, and a calculation can end in one that is up to 0.1 eV per atom above the lowest, with another gap and another ranking of the magnetic orders.", "r²SCAN puts the filled 5f levels of protactinium too high and the empty ones too low, so the real gap may be much wider than r²SCAN's, as it was by 1.5 to 2 eV in our tests of three dioxides.", "r²SCAN+rVV10 can choose the wrong magnetic order, or give one to a crystal that really has none."], "caution": "The crystal's structure or ground state is in some doubt; see the notes after the results.", "values": {"band_gap_eV": 0.82, "gap_type": "direct", "valence_top_at": "zone-boundary point k = (0, 1, 0.5)", "conduction_bottom_at": "zone-boundary point k = (0, 1, 0.5)", "least_direct_gap_eV": 0.82, "band_gap_with_spin_orbit_eV": null, "sizes_of_the_largest_moments_within_atomic_spheres_μB": {"Pa": 0.46}}, "structure": {"cell": {"a": 7.856, "b": 12.035, "c": 9.558, "beta": 99.05}, "sites": [["Pa", "4i", 0.1316, 0, 0.711], ["I", "2a", 0, 0, 0], ["Br", "4i", 0.2191, 0, 0.4347], ["Br", "4i", 0.4653, 0, 0.812], ["Br", "8j", 0.119, 0.2212, 0.7076]], "relaxed_in": "r²SCAN+rVV10", "starting_structure": "a calculated one from the Alexandria database"}, "ground_state": {"method": "r²SCAN+rVV10", "program": "dft", "energy_above_hull_meV_per_atom": 80, "band_gap_eV": 0.41, "band_gap_with_spin_orbit_eV": 0.33, "magnetic_order": "ferromagnetic", "kind_of_order_is_decided_in_this_method": false}, "notes_on_the_results": {"notes": ["Both edges belong to the majority spin.", "The valence bands are as high at the zone-boundary point k = (0, 0, 0.5), to within 0.01 eV.", "HSE06 with spin–orbit coupling isn't set up here for magnets. The change that the coupling makes in r²SCAN+rVV10 would leave a gap of 0.74 eV, but what it does to this partly filled shell there needn't hold in HSE06.", "The remaining notes are on the crystal's structure and ground state.", "The crystal's relaxation moved far from the starting structure.", "The ground state's moments on protactinium are the spins alone, without the orbital moments that spin–orbit coupling brings. The real moments on protactinium, and their order, may be quite different, or they may vanish.", "The magnetic order is undecided, since the lowest states are too close to rank with confidence."]}, "run_times": {"this_property": ["HSE06 single point with band energies, 2 runs (11 atoms, 18 k-points, bands at 4 k-points, spin-polarised): 4.3 to 10 min each on 16 vCPUs (Intel Xeon).", "PBEsol+U single point, 2 runs (11 atoms, 8 k-points, spin-polarised): 42 to 63 s each on 4 vCPUs (Intel Xeon).", "PBEsol+U search for the lowest filling of the orbitals (11 atoms, 8 k-points, spin-polarised, light settings): 86 s on 4 vCPUs (Intel Xeon).", "Together these used 4.1 vCPU-hours."]}}